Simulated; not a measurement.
{"formula": "Tb3Rh3Ga8", "space_group": "Immm", "property": "plasma frequency and Fermi velocity", "method": {"name": "r²SCAN", "program": "Our DFT code and BoltzTraP2 26.3.1", "known_error": "In our tests on 28 metals, its plasma frequencies missed the measured ones by 13% in the median and were mostly too high, most of all in the magnets Fe and FeSn, at 1.7 and 2.6 times the measured."}, "notes": ["BoltzTraP2 interpolated the bands from 2576 irreducible k-points. The sums over the Fermi surface are at 300 K, without spin–orbit coupling. The plasma frequency is Drude's, unscreened. All electrons are taken to have one mean free path λ, which isn't calculated. Correlations that make electrons heavier are left out.", "The remaining notes are on the crystal's structure and ground state.", "Tb is calculated as trivalent, with its 4f electrons held in the core, so their moment and levels are left out. Its PAW file is pslibrary's, regenerated with an added f projector that was set by agreement with VASP."], "values": {"plasma_frequency_eV": 3.1, "rms_fermi_velocity_1e5_m_per_s": 3.5, "resistivity_times_mean_free_path_1e-16_ohm_m2": 20.3, "lowest_plasma_frequency_eV": 2.26, "highest_plasma_frequency_eV": 3.58, "resistivity_times_mean_free_path_along_best_axis_1e-16_ohm_m2": 16.1, "resistivity_times_mean_free_path_along_worst_axis_1e-16_ohm_m2": 30.3}, "structure": {"cell": {"a": 4.172, "b": 9.742, "c": 12.286}, "sites": [["Tb", "2a", 0, 0, 0], ["Tb", "4i", 0, 0, 0.3294], ["Rh", "2d", 0.5, 0, 0.5], ["Rh", "4h", 0, 0.2217, 0.5], ["Ga", "8l", 0, 0.2824, 0.1221], ["Ga", "8l", 0, 0.3691, 0.3301]], "relaxed_in": "r²SCAN", "starting_structure": "a calculated one from the Materials Project"}, "ground_state": {"method": "r²SCAN", "program": "our DFT code", "energy_above_hull_meV_per_atom": 40, "magnetic_order_without_4f_moments": "none"}, "notes_on_the_results": {"notes": ["The plasma frequency is 3.58 eV along b, 3.29 along a and 2.26 along c, with a root mean square of 3.10. On their own k-mesh, these sums have 0.54 states per eV and atom at the Fermi level.", "The resistivity times λ is 16.1 × 10⁻¹⁶ Ω m² along b, 19.0 along a and 30.3 along c, with a harmonic mean of 20.3."]}, "run_times": {"this_property": ["Our DFT code, r²SCAN single point with band energies, 10 runs (14 atoms, 192 k-points): from 16 s (bands at 60 k-points) to 82 s (bands at 1,288 k-points) on 16 vCPUs (AMD EPYC), summing to 6.7 min.", "BoltzTraP2, band interpolation and Boltzmann transport, 5 runs (14 atoms, 8 bands): from 4 s (60 irreducible k-points) to 47 s (2,576 irreducible k-points) on 4 vCPUs (AMD EPYC), summing to 70 s.", "Together these used 1.9 vCPU-hours."]}}